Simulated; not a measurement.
{"material": "amorphous SiO₂/largely crystalline HfO₂ with an oxide layer of 75% Gd and 25% Mg", "family": "dipole layers between amorphous silica and largely crystalline hafnia", "design": {"dopant": "Gd", "codopant": "Mg", "share": 25}, "added_cations_1e14_per_cm2": {"Gd": 5.44, "Mg": 1.81}, "method": "Learned potentials made this structure. NEP89 quenched the two films, and PET-MAD relaxed them, and then, with every mass set to 25 u, melted the middle of the stack at 5000 K, held it at 3200 K for 4.5 ps, cooled it to 1400 K in 9 ps and then to 100 K, and relaxed it. r²SCAN in VASP at 420 eV (PAW, Γ point, dipole correction) then relaxed it for up to 12 steps, towards 0.12 eV/Å. Atoms tagged 0 stayed where the potentials put them, and those tagged 2 moved as one body. A threshold shift is the vacuum step of a blank, which is the same stack with a layer of HfO₂, less this stack's. The learned potential is poor for open 4f shells, so it melted Y in place of Gd, and only the DFT relaxation tells the two apart. There Gd is trivalent, with its 4f electrons held in the core, so their levels are left out of the gap. Our DFT code has no PAW file of Eu, Gd or Yb with 4f in the core, so VASP calculated these cells. The undoped ones are our DFT code's.", "check_against_measurements": "This method missed its check: for six elements, differences between mean shifts were 0.32 V off, where 0.25 was allowed and predicting no change gives 0.44. That supports a large change's direction, and not its size. The other quantities are unchecked. Measured with Gd alone, in other stacks: about −0.35 V from a cap of unknown dose, though +0.11 V without the gate's silicon overlayer (Caraveo-Frescas et al., Applied Physics Letters, 2012).", "limits": "There is no silicon channel, gate metal or fixed charge, and the layer was put at the interface by hand. The potentials have no explicit long-range electrostatics. PET-MAD's energies favour large dipoles more than r²SCAN's do, so it probably exaggerates differences between layers. The slab's free faces can set its gap. The melt's height is fixed by an assumed volume for each oxide, which the added thickness mostly repeats.", "note": "This is one small glass. Its step scatters from glass to glass by 0.6 to 1.2 V, depending on the layer, so only the mean of many is a prediction. A state's shares are of its weight inside VASP's PAW spheres, and another division would give other shares.", "zero_of_the_shifts": "The blank only adds HfO₂ to HfO₂, which should shift nothing, yet its vacuum step lies 0.26 ± 0.05 V from that of the stack with no layer, for an unknown cause. So the zero of these shifts is unsure by about that much, and those from the blank were mostly more negative than the measured ones.", "threshold_shift_of_all_cells_V": {"mean": -0.456, "standard_error": 0.075, "cells": 126, "mean_from_the_stack_with_no_layer": -0.186}, "r2SCAN": {"vacuum_step_hafnia_less_silica_eV": -0.704, "slab_gap_eV": 4.132, "highest_filled_state_shares": {"Si": 0.0, "O": 0.9, "Hf": 0.04, "Mg": 0.0, "Gd": 0.06}, "lowest_empty_state_shares": {"Si": 0.11, "O": 0.33, "Hf": 0.21, "Mg": 0.02, "Gd": 0.33}, "threshold_shift_V": -1.271, "largest_force_left_eV_per_angstrom": 0.059, "dopants": {"Gd": {"effective_coordination_number": 4.83, "oxygen_bond_angstrom": 2.248, "share_of_its_oxygens_on_Si": 0.38, "share_of_its_oxygens_on_Hf": 0.67}, "Mg": {"effective_coordination_number": 3.84, "oxygen_bond_angstrom": 1.98, "share_of_its_oxygens_on_Si": 0.38, "share_of_its_oxygens_on_Hf": 0.62}}, "Si_O_Si_bridges": 43, "oxygens_on_one_Si": 10, "O_O_bonds": 0}, "structure_from_the_learned_potentials": {"cell_angstrom": [10.5, 10.5, 29.0], "elements": "Si Si O O O Si O Si Si O O Si O O Si O O O O O O Si O O Si Si Si Si O O O Si O O O O Si O Si O O O O O Si O O O Si O O Si O Si O O Si O O O Si O Si O O O O O Si O Si O O O O Hf O Hf O Hf O O Hf O Hf Hf O O Hf O O O Hf O Hf O Hf O O O Hf O Hf O Hf Hf O Hf O O O O O O O O O O O O Hf O O O O Hf Hf O O Hf O O O Hf Hf Hf O Hf O O Hf O O O O O O Mg Gd Gd O O O Mg Gd O Gd O O O O Gd Gd", "tags": "0110110001000111101101101011110110011101111111001001001110100000110001002121111122221222211212122111112211122121112121212212121212222122211122111111111111111111111", "positions_angstrom": [[5.265, 9.789, 6.245], [7.621, 5.721, 9.362], [7.424, 7.01, 13.297], [4.364, 3.748, 6.65], [8.577, 4.95, 10.491], [2.576, 5.43, 14.115], [2.082, 4.79, 7.3], [4.171, 7.804, 8.258], [0.012, 1.104, 6.972], [3.221, 9.311, 11.805], [4.382, 6.175, 7.978], [0.307, 8.926, 5.98], [2.952, 1.602, 7.455], [7.631, 3.117, 14.63], [9.498, 8.878, 11.237], [5.623, 5.037, 12.511], [3.56, 6.508, 11.58], [5.263, 8.869, 7.622], [9.918, 2.706, 10.946], [10.129, 10.373, 11.377], [6.665, 4.502, 8.771], [4.065, 8.012, 11.36], [1.766, 2.927, 9.203], [0.81, 10.486, 6.084], [9.643, 1.371, 11.918], [8.231, 9.89, 6.217], [0.212, 6.201, 12.531], [6.954, 7.636, 11.862], [3.047, 4.417, 12.903], [2.945, 1.378, 12.313], [0.596, 0.721, 8.47], [6.404, 1.483, 11.785], [1.596, 4.796, 15.248], [3.448, 6.298, 5.609], [4.139, 8.991, 5.319], [7.941, 8.936, 11.732], [3.592, 0.368, 11.315], [6.514, 2.854, 10.9], [2.056, 1.378, 8.788], [9.703, 5.363, 13.495], [9.481, 8.303, 9.742], [10.433, 1.633, 13.314], [6.944, 6.789, 10.44], [3.816, 6.257, 14.662], [10.061, 4.238, 10.372], [5.261, 0.518, 11.135], [1.498, 8.148, 5.189], [10.365, 4.466, 8.777], [6.619, 1.846, 14.735], [6.758, 9.815, 5.559], [2.825, 8.132, 7.4], [5.668, 3.526, 9.677], [8.307, 6.558, 8.07], [2.994, 7.885, 5.792], [4.207, 8.161, 9.779], [2.918, 0.52, 9.826], [4.172, 5.002, 11.853], [8.932, 0.849, 6.609], [10.205, 7.708, 12.122], [9.318, 9.075, 5.291], [3.603, 5.219, 6.87], [0.397, 2.699, 6.861], [4.455, 2.186, 7.256], [5.073, 0.924, 6.419], [4.38, 4.25, 10.383], [0.52, 5.223, 11.251], [5.297, 2.321, 8.655], [10.45, 8.149, 7.399], [1.056, 3.74, 7.97], [5.479, 8.214, 12.132], [9.045, 8.014, 8.228], [8.076, 9.159, 7.65], [2.098, 5.716, 23.751], [3.913, 7.586, 18.06], [9.093, 5.716, 23.748], [9.086, 8.502, 18.417], [5.598, 7.175, 19.896], [3.899, 6.089, 19.68], [0.185, 7.158, 18.082], [7.396, 0.867, 19.637], [9.086, 2.906, 23.807], [2.092, 0.465, 23.757], [0.344, 1.757, 23.385], [0.348, 0.504, 21.801], [9.011, 3.598, 18.01], [9.1, 9.595, 22.288], [9.098, 0.467, 23.759], [0.344, 3.23, 21.999], [3.845, 7.006, 23.383], [1.792, 7.999, 16.367], [3.75, 4.781, 18.136], [5.595, 8.155, 23.81], [7.323, 5.986, 19.695], [5.591, 0.465, 23.744], [1.978, 8.494, 18.307], [7.353, 0.498, 21.801], [2.096, 4.343, 22.28], [9.101, 7.134, 19.975], [2.178, 4.594, 20.212], [0.293, 9.814, 18.196], [3.605, 1.066, 16.169], [5.51, 9.852, 19.951], [9.091, 4.341, 22.281], [7.331, 5.752, 21.801], [0.268, 5.905, 19.723], [3.806, 0.712, 19.598], [5.567, 1.82, 19.787], [5.588, 4.345, 22.284], [2.098, 2.908, 23.808], [7.35, 7.449, 18.192], [2.095, 8.158, 23.809], [7.556, 10.032, 18.072], [2.176, 9.824, 20.096], [1.914, 1.859, 19.67], [7.35, 8.476, 21.998], [9.07, 4.6, 20.065], [5.59, 5.713, 23.762], [9.06, 9.84, 20.161], [3.833, 0.496, 21.796], [9.264, 1.877, 19.58], [5.596, 9.587, 22.28], [5.588, 2.906, 23.808], [2.05, 7.07, 19.779], [3.846, 8.472, 21.99], [7.416, 2.155, 17.951], [3.84, 1.756, 23.377], [2.238, 3.526, 18.548], [3.842, 3.22, 21.983], [5.57, 4.656, 20.139], [7.344, 7.005, 23.385], [0.348, 8.476, 21.988], [0.35, 5.753, 21.796], [7.338, 3.226, 21.989], [0.288, 0.61, 19.742], [0.348, 7.009, 23.379], [2.097, 9.594, 22.282], [3.85, 5.749, 21.799], [5.7, 8.572, 18.334], [3.581, 10.125, 17.781], [1.499, 6.548, 13.458], [7.341, 1.759, 23.379], [9.1, 8.156, 23.811], [9.833, 2.121, 16.812], [7.477, 0.482, 15.098], [2.009, 1.986, 15.508], [5.879, 1.713, 13.293], [7.322, 4.769, 18.102], [8.383, 0.861, 16.793], [7.557, 4.751, 13.188], [0.098, 6.553, 15.911], [3.264, 10.185, 14.815], [0.478, 4.377, 18.302], [9.44, 4.739, 16.325], [1.897, 0.917, 13.792], [7.453, 8.728, 14.958], [5.391, 2.011, 15.819], [0.01, 3.196, 15.093], [8.01, 1.175, 11.976], [5.766, 8.651, 16.232], [3.698, 2.151, 17.985], [9.081, 8.266, 16.186], [3.736, 8.16, 15.553], [5.609, 3.393, 18.227]]}, "structure_after_r2SCAN": {"cell_angstrom": [10.5, 10.5, 29.0], "elements": "Si Si O O O Si O Si Si O O Si O O Si O O O O O O Si O O Si Si Si Si O O O Si O O O O Si O Si O O O O O Si O O O Si O O Si O Si O O Si O O O Si O Si O O O O O Si O Si O O O O Hf O Hf O Hf O O Hf O Hf Hf O O Hf O O O Hf O Hf O Hf O O O Hf O Hf O Hf Hf O Hf O O O O O O O O O O O O Hf O O O O Hf Hf O O Hf O O O Hf Hf Hf O Hf O O Hf O O O O O O Mg Gd Gd O O O Mg Gd O Gd O O O O Gd Gd", "tags": "0110110001000111101101101011110110011101111111001001001110100000110001002121111122221222211212122111112211122121112121212212121212222122211122111111111111111111111", "positions_angstrom": [[5.265, 9.789, 6.245], [7.61, 5.726, 9.342], [7.399, 6.92, 13.224], [4.364, 3.748, 6.65], [8.566, 4.964, 10.48], [2.535, 5.336, 14.103], [2.082, 4.79, 7.3], [4.171, 7.804, 8.258], [0.012, 1.104, 6.972], [3.192, 9.296, 11.779], [4.382, 6.175, 7.978], [0.307, 8.926, 5.98], [2.952, 1.602, 7.455], [7.568, 3.081, 14.533], [9.474, 8.851, 11.229], [5.564, 5.062, 12.425], [3.49, 6.501, 11.525], [5.263, 8.869, 7.622], [9.857, 2.704, 10.911], [10.088, 10.353, 11.308], [6.665, 4.502, 8.771], [4.033, 7.996, 11.344], [1.766, 2.925, 9.205], [0.81, 10.486, 6.084], [9.58, 1.339, 11.845], [8.231, 9.89, 6.217], [0.216, 6.193, 12.502], [6.917, 7.592, 11.831], [2.994, 4.375, 12.837], [2.887, 1.384, 12.22], [0.596, 0.721, 8.47], [6.358, 1.46, 11.72], [1.517, 4.716, 15.202], [3.448, 6.298, 5.609], [4.139, 8.991, 5.319], [7.917, 8.891, 11.728], [3.566, 0.346, 11.272], [6.482, 2.877, 10.899], [2.056, 1.378, 8.788], [9.682, 5.369, 13.442], [9.465, 8.261, 9.744], [10.354, 1.573, 13.243], [6.904, 6.786, 10.393], [3.794, 6.118, 14.665], [10.046, 4.236, 10.361], [5.229, 0.492, 11.061], [1.498, 8.148, 5.189], [10.365, 4.466, 8.777], [6.529, 1.838, 14.662], [6.758, 9.815, 5.559], [2.825, 8.132, 7.4], [5.645, 3.542, 9.662], [8.307, 6.558, 8.07], [2.994, 7.885, 5.792], [4.234, 8.164, 9.772], [2.91, 0.467, 9.776], [4.106, 4.995, 11.799], [8.932, 0.849, 6.609], [10.231, 7.71, 12.106], [9.318, 9.075, 5.291], [3.603, 5.219, 6.87], [0.397, 2.699, 6.861], [4.455, 2.186, 7.256], [5.073, 0.924, 6.419], [4.329, 4.246, 10.324], [0.522, 5.212, 11.222], [5.297, 2.321, 8.655], [10.45, 8.149, 7.399], [1.056, 3.74, 7.97], [5.445, 8.176, 12.13], [9.045, 8.014, 8.228], [8.076, 9.159, 7.65], [1.914, 5.731, 23.537], [3.729, 7.624, 17.9], [8.909, 5.73, 23.533], [8.907, 8.518, 18.283], [5.416, 7.193, 19.713], [3.718, 6.105, 19.484], [0.017, 7.209, 17.943], [7.207, 0.896, 19.464], [8.902, 2.921, 23.593], [1.908, 0.48, 23.543], [0.16, 1.772, 23.171], [0.164, 0.518, 21.587], [8.845, 3.623, 17.896], [8.916, 9.61, 22.073], [8.914, 0.482, 23.544], [0.16, 3.245, 21.784], [3.661, 7.02, 23.169], [1.62, 8.025, 16.22], [3.539, 4.822, 17.938], [5.411, 8.17, 23.596], [7.134, 6.012, 19.507], [5.407, 0.48, 23.529], [1.786, 8.521, 18.156], [7.169, 0.513, 21.587], [1.912, 4.358, 22.066], [8.92, 7.132, 19.803], [2.005, 4.6, 20.005], [0.1, 9.842, 18.014], [3.483, 1.057, 16.038], [5.328, 9.884, 19.784], [8.907, 4.356, 22.067], [7.147, 5.767, 21.587], [0.102, 5.935, 19.544], [3.615, 0.757, 19.416], [5.384, 1.839, 19.554], [5.404, 4.36, 22.07], [1.914, 2.922, 23.594], [7.174, 7.48, 18.034], [1.911, 8.172, 23.595], [7.384, 10.051, 17.926], [1.98, 9.856, 19.896], [1.721, 1.888, 19.459], [7.166, 8.491, 21.784], [8.903, 4.611, 19.874], [5.407, 5.728, 23.548], [8.898, 9.852, 19.973], [3.649, 0.511, 21.582], [9.056, 1.892, 19.474], [5.412, 9.602, 22.066], [5.404, 2.92, 23.594], [1.876, 7.089, 19.606], [3.662, 8.487, 21.776], [7.299, 2.176, 17.767], [3.656, 1.771, 23.163], [2.045, 3.559, 18.33], [3.658, 3.235, 21.768], [5.386, 4.684, 19.927], [7.161, 7.02, 23.171], [0.164, 8.491, 21.774], [0.166, 5.768, 21.582], [7.154, 3.24, 21.774], [0.103, 0.656, 19.541], [0.164, 7.024, 23.165], [1.913, 9.608, 22.068], [3.666, 5.764, 21.585], [5.522, 8.6, 18.194], [3.423, 10.154, 17.63], [1.503, 6.511, 13.443], [7.157, 1.774, 23.165], [8.916, 8.17, 23.596], [9.791, 2.1, 16.809], [7.384, 0.483, 15.019], [1.895, 1.956, 15.375], [5.81, 1.684, 13.212], [7.177, 4.804, 17.925], [8.327, 0.841, 16.702], [7.536, 4.652, 13.006], [-0.068, 6.54, 15.777], [3.159, 10.191, 14.674], [0.308, 4.45, 18.119], [9.256, 4.704, 16.186], [1.816, 0.893, 13.676], [7.302, 8.725, 14.841], [5.272, 2.025, 15.707], [-0.108, 3.142, 15.014], [7.954, 1.131, 11.874], [5.598, 8.692, 16.112], [3.504, 2.18, 17.801], [8.931, 8.291, 16.073], [3.584, 8.118, 15.413], [5.44, 3.423, 17.962]]}, "run_times": ["melt and quench of 2 cells with the learned potential PET-MAD, 64 runs (163 atoms): 2,871 to 4,697 s each on 4 vCPUs (AMD EPYC).", "r²SCAN relaxation in VASP, 126 runs (163 atoms): 988 to 4,144 s each on 16 vCPUs (AMD EPYC, Intel Xeon).", "HSE06 single point in VASP, 4 runs (163 atoms): 1,244 to 1,640 s each on 16 vCPUs (AMD EPYC, Intel Xeon)."]}